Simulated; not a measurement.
{"formula": "Ba3Bi2CdO9", "space_group": "P-3m1", "property": "Bader charges", "method": {"name": "r²SCAN, with Bader's analysis of the density", "program": "our DFT code", "known_error": "In our tests on over 100 crystals, our DFT code's and VASP's mean charges of an element differed by 0.01 e in the median, and by about 0.3 e at most, in perchlorates, where our DFT code's match a calculation with all the electrons."}, "notes": ["A Bader charge is not an oxidation state: in a salt it's usually smaller, and in an alloy it also counts how the atoms share the space.", "Our own script averages the atoms' charges, and gives any maximum of the density on a bond between two like atoms of a non-metal or metalloid to those atoms.", "Electrons between the atoms, as in an electride, count as an atom's unless the density has a maximum there.", "The values leave out spin–orbit coupling."], "caution": "The crystal's structure or ground state is in some doubt; see the notes after the results.", "structure": {"cell": {"a": 6.045, "c": 7.436}, "sites": [["Ba", "1a", 0, 0, 0], ["Ba", "2d", "1/3", "2/3", 0.3427], ["Bi", "2d", "1/3", "2/3", 0.8299], ["Cd", "1b", 0, 0, 0.5], ["O", "3e", 0.5, 0, 0], ["O", "6i", 0.1706, 0.8294, 0.6774]], "relaxed_in": "r²SCAN", "starting_structure": "a calculated one from the Alexandria database"}, "values": {"mean_charges_e": {"Ba": 1.61, "Bi": 2.56, "Cd": 1.4, "O": -1.26}, "mean_basin_volumes_Å3": {"Ba": 23.6, "Bi": 12.2, "Cd": 12.8, "O": 14.1}}, "ground_state": {"method": "r²SCAN", "program": "our DFT code", "energy_above_hull_meV_per_atom": 5, "magnetic_order": "none"}, "notes_on_the_results": {"notes": ["The remaining notes are on the crystal's structure and ground state.", "The ground state's bands, in r²SCAN, touch or overlap only slightly, and that functional can close a real gap."]}, "run_times": {"this_property": ["Our DFT code, r²SCAN single point with Bader charges (15 atoms, 448 k-points): 12 s on 16 vCPUs (Intel Xeon)."]}}